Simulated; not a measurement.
{"formula": "Pt2VGe", "space_group": "Pmma", "property": "magnetic ground state among collinear orders", "method": {"name": "r²SCAN", "program": "dft", "known_error": "On metals of V to Ni other than oxides and halides in our tests, it told rightly whether a magnet has a net moment or is an antiferromagnet in 82 of 96, made strong magnets' net moments 14% too large on average, and gave moments to 13 of 22 that have no magnetic order. Its competing phases and elements may have used any of our builds. Put on one zero, their energies agreed within 0.13 meV per atom in nine of ten, but about one magnetic run in fifty ended in another state."}, "notes": ["The moments are spins alone, and a site's is that within a sphere whose radius is about 0.4 of its atom's shortest bond.", "The values with spin–orbit coupling rest on a further run, with no atom moved and the spins started along c. All the others leave it out.", "Plain r²SCAN's moments in the antiferromagnetic metals that we tested were about right where the measured ones are large, but 1 to 2 μB too high where those are about 2 μB or less. Plain r²SCAN also gives moments, small or large, to many metals that have no magnetic order."], "caution": "Some of these results are doubtful; see the notes after them.", "values": {"magnetic_order": "antiferromagnetic", "kind_of_order_is_decided_in_this_method": true, "net_moment_μB_per_formula_unit": 0.0, "site_moments_μB": {"V": [1.44, -1.44]}, "with_spin_orbit": {"sizes_of_spin_moments_μB": {"V": 1.42}}, "without_it_on_the_same_k_points": {"sizes_of_spin_moments_μB": {"V": 1.45}}, "list_of_orders": [{"order": "the ground state's order (spins opposed in all of the V–V pairs at 2.77 Å, none at 3.72 Å and all at 6.13 Å)", "energy_meV_per_magnetic_atom": -85}, {"order": "spins opposed in all of the V–V pairs at 2.77 Å, all at 3.72 Å and all at 6.13 Å", "energy_meV_per_magnetic_atom": -72}, {"order": "spins opposed in all of the V–V pairs at 2.77 Å, none at 3.72 Å and none at 6.13 Å", "energy_meV_per_magnetic_atom": -68}, {"order": "spins opposed in all of the V–V pairs at 2.77 Å, half at 3.72 Å and all at 6.13 Å", "energy_meV_per_magnetic_atom": -66}, {"order": "no moments", "energy_meV_per_magnetic_atom": 0}]}, "structure": {"cell": {"a": 7.16, "b": 2.804, "c": 6.147}, "sites": [["Pt", "4i", 0.0572, 0, 0.2194], ["V", "2f", 0.25, 0.5, 0.922], ["Ge", "2e", 0.25, 0, 0.5601]], "relaxed_in": "r²SCAN", "starting_structure": "a calculated one from the Alexandria database"}, "ground_state": {"method": "r²SCAN", "program": "dft", "energy_above_hull_meV_per_atom": 61}, "notes_on_the_results": {"notes": ["By their coarse meshes of k-points, the list's energies can be several meV off.", "Spins are opposed in all of the V–V pairs at 2.80 Å and in none at 3.71 Å. The spins form alternating (011) layers, 2.6 Å apart. Only some starts reach its moments, and DFT often gives such a metal moments that the real one lacks, so this one's may not be real.", "This is the lowest state found from 16 collinear starts. The list's distances and energies, per V, are from rougher runs with fewer k-points, on the structure relaxed from parallel spins. With the two compared states relaxed and with the full k-points, this state lies 102 meV per V below the state without moments. The list leaves out further states, from −54 up."]}}